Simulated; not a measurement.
{"formula": "C4H3CuI2N2", "space_group": "P2_1/c", "property": "spin–orbit splittings at the band edges", "method": {"name": "r²SCAN with spin–orbit coupling", "program": "dft", "known_error": "In our tests on 11 semiconductors with no atom heavier than tellurium, r²SCAN's split-off energies were typically 5% under the measured ones (in Carrier and Wei, arXiv:cond-mat/0403409), while its gaps are usually too narrow, and its spin splittings have had only one test against measurement (Sakano et al., arXiv:1205.3005)."}, "notes": ["The bands, and so the gap, were made self-consistent with spin–orbit coupling, with no atom moved.", "The crystal has an inversion, which with time reversal keeps every level twofold, so no band's spins are split.", "Coordinates of k are in the reciprocal axes of the conventional cell.", "The remaining notes are on the crystal's structure and ground state.", "r²SCAN binds monovalent Cu in halides too weakly against divalent Cu and the metal, by 0.3 to 0.5 eV for each Cu atom in our tests against measurement. So it makes the real CuCl, CuBr and CuI unstable, and halides with less Cu too stable.", "r²SCAN+rVV10 puts Cu's and Ag's filled d levels too high, so such a compound's gap is typically 0.6 to 1.1 eV too narrow, and can close."], "values": {"r²SCAN_gap_without_the_coupling_eV": 0.99, "r²SCAN_gap_with_the_coupling_eV": 0.94, "valence_top_at": "near k = (0.04, 0, 0.42)", "conduction_bottom_at": "near k = (0.5, 0.17, 0)", "valence_spin_splitting_meV": 0, "valence_spin_splitting_coefficient_α_eV_Å": 0, "conduction_spin_splitting_meV": 0, "conduction_spin_splitting_coefficient_α_eV_Å": 0}, "structure": {"cell": {"a": 4.171, "b": 13.931, "c": 12.872, "beta": 93.82}, "sites": [["Cu", "4e", 0.0021, 0.1789, 0.1753], ["C", "4e", 0.1093, 0.6939, 0.6503], ["C", "4e", 0.1266, 0.6696, 0.547], ["C", "4e", 0.1131, 0.189, 0.5014], ["C", "4e", 0.134, 0.1647, 0.3976], ["N", "4e", 0.0157, 0.7279, 0.4689], ["N", "4e", 0.0224, 0.223, 0.3204], ["H", "4e", 0.2002, 0.6454, 0.711], ["H", "4e", 0.2304, 0.6019, 0.5251], ["H", "4e", 0.2406, 0.0974, 0.3753], ["I", "4e", 0.2793, 0.0922, 0.6182], ["I", "4e", 0.4991, 0.5575, 0.3287]], "relaxed_in": "r²SCAN+rVV10", "starting_structure": "a measured one from the Crystallography Open Database"}, "ground_state": {"method": "r²SCAN+rVV10", "program": "dft", "energy_above_hull_meV_per_atom": 284, "magnetic_order": "none"}, "notes_on_the_results": {"notes": ["Without the coupling, neither edge is a threefold level that lies clear of the other bands, so no split-off energy is given."]}, "run_times": {"this_property": ["r²SCAN single point (48 atoms, 12 k-points): 32 s on 4 vCPUs (Intel Xeon).", "r²SCAN single point (48 atoms, 56 k-points): 25 s on 16 vCPUs (AMD EPYC).", "r²SCAN single point with band energies, 3 runs (48 atoms, 12 k-points): from 32 s (bands at 57 k-points) to 37 s (bands at 81 k-points) on 16 vCPUs (AMD EPYC), summing to 1.7 min.", "r²SCAN+SOC single point with band energies (48 atoms, 12 k-points, with a search for the band edges over many further k-points): 73 s on 16 vCPUs (AMD EPYC).", "Together these used 55 vCPU-minutes."]}}